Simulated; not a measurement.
{"formula": "MnAl2I2Cl6", "space_group": "C2/m", "property": "electric field gradients and quadrupole couplings", "method": {"name": "r²SCAN+U+rVV10 (U = 1.7 eV on Mn)", "program": "dft", "known_error": "In our tests on 74 crystals, none a known magnet or with a U, 83 quadrupole couplings lay typically 10% from the measured ones, but small ones can be far off, and in four salts with nearly degenerate d orbitals Fe's Mössbauer splittings were mostly 1.6 to 3 times too large."}, "notes": ["The gradients are for atoms at rest. Vzz is the tensor's principal value of largest size. A coupling is the size of eQVzz/h, for the isotope's tabulated quadrupole moment Q (Stone, IAEA, INDC(NDS)-0833, 2021). A site's number counts its element's sites in the structure's order.", "Spin–orbit coupling is left out, which can move the gradients at and beside I. In our tests it moved some heavy elements' by next to nothing, and Bi's in Bi₂Se₃ by over half.", "The gradients are those of the magnetic state, whose order, uneven filling of the orbitals or slight distortion can give a site a gradient or an asymmetry that the structure's symmetry forbids. Where it makes a site's atoms differ, the largest is given. An NQR line leaves out the hyperfine field of that order, which would split it.", "The remaining notes are on the crystal's structure and ground state.", "In our tests on five chlorides and bromides, the gap in r²SCAN with a U was up to 1.5 eV too narrow.", "With spin–orbit coupling a gap in r²SCAN+U+rVV10 is usually too narrow, so it needn't be nearer the real one than the gap without.", "r²SCAN+U+rVV10 can choose the wrong magnetic order, or give one to a crystal that really has none."], "caution": "Some of these results are doubtful; see the notes after them.", "structure": {"cell": {"a": 12.309, "b": 8.647, "c": 6.562, "beta": 99.09}, "sites": [["Mn", "2a", 0, 0, 0], ["Al", "4i", 0.1889, 0, 0.6912], ["I", "4i", 0.2, 0, 0.3076], ["Cl", "4i", 0.3533, 0, 0.8386], ["Cl", "8j", 0.0919, 0.1914, 0.7845]], "relaxed_in": "r²SCAN+U+rVV10 (U = 1.7 eV on Mn)", "starting_structure": "a calculated one from the Open Quantum Materials Database"}, "values": {"sites": {"Mn": {"Vzz_1e21_V_per_m2": -1.86, "asymmetry": 0.42, "isotope": "55Mn", "quadrupole_coupling_size_MHz": 14.8, "highest_NQR_line_MHz": 4.3}, "Al": {"Vzz_1e21_V_per_m2": -1.88, "asymmetry": 0.33, "isotope": "27Al", "quadrupole_coupling_size_MHz": 6.67, "highest_NQR_line_MHz": 1.96}, "I": {"Vzz_1e21_V_per_m2": 42.8, "asymmetry": 0.4, "isotope": "127I", "quadrupole_coupling_size_MHz": 712, "highest_NQR_line_MHz": 207}, "Cl1": {"Vzz_1e21_V_per_m2": 12.9, "asymmetry": 0.06, "Vzz_axis": "towards a neighbouring Al", "isotope": "35Cl", "quadrupole_coupling_size_MHz": 25.5, "highest_NQR_line_MHz": 12.7}, "Cl2": {"Vzz_1e21_V_per_m2": -9.65, "asymmetry": 0.97, "Vzz_axis": "at 89° to its shortest bond (to Al)", "isotope": "35Cl", "quadrupole_coupling_size_MHz": 19.1, "highest_NQR_line_MHz": 10.9}}}, "ground_state": {"method": "r²SCAN+U+rVV10", "program": "dft", "energy_above_hull_meV_per_atom": 71, "magnetic_order": "antiferromagnetic"}, "notes_on_the_results": {"notes": ["By Löwdin's projections, Cl1's p orbital along the axis of Vzz holds 1.69 electrons, and the two across it 1.90 each on average; Cl2's p orbital along the axis of Vzz holds 1.92 electrons, and the two across it 1.78 each on average. These counts move charge from anions to cations, so they compare only between sites with like neighbours, and to about 0.03 electron. In our tests such counts followed large changes of a gradient, but not always those of about 10%.", "Where the asymmetry is near 1, Vzz's sign and axis say little.", "The remaining notes are on the crystal's structure and ground state.", "The crystal's relaxation moved far from the starting structure."]}, "run_times": {"this_property": ["r²SCAN+U+rVV10 single point with electric field gradients (22 atoms, 72 k-points, spin-polarised): 35 s on 16 vCPUs (Intel Xeon).", "r²SCAN+U+rVV10 single point (22 atoms, 72 k-points, spin-polarised): 43 s on 16 vCPUs (Intel Xeon).", "Together these used 21 vCPU-minutes."]}}